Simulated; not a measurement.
{"formula": "LaYS2F2", "space_group": "P4mm", "property": "Seebeck coefficient against doping and temperature", "of": {"carriers": "holes"}, "method": {"name": "Boltzmann equation at a constant relaxation time, on r²SCAN's bands with spin–orbit coupling", "program": "The DFT code and BoltzTraP2 26.3.1", "known_error": "In our only tests with gaps over 1 eV in r²SCAN, on three oxides and TiCoSb, whose gaps reach 2.2 eV, it fell short of all 14 measured coefficients, typically by a third."}, "notes": ["BoltzTraP2 interpolated the bands from 155 k-points that symmetry leaves distinct, and misses further points near the edges by about 2 meV.", "Each mass is that of one parabolic band with as many holes and the same conductivity or Seebeck coefficient.", "The values without an axis are for grains of all orientations side by side.", "While one sign of carrier conducts, the coefficient depends on how the relaxation time changes with energy, and not on its length. The second set of values has scattering in proportion to the density of states, which in doped crystals missed measurements by more, nearly always falling short, and sometimes had the wrong sign.", "Doping only moves the Fermi level in the static crystal's bands, which is crude at 10²¹ per cm³. Phonon drag and polarons are left out, and whether the crystal can be so doped or so heated isn't calculated.", "The remaining notes are on the crystal's structure and ground state.", "The gap in r²SCAN is typically 20 to 30% too narrow, by our tests."], "caution": "Some of these results are doubtful; see the notes after them.", "structure": {"cell": {"a": 3.919, "c": 6.918}, "sites": [["La", "1a", 0, 0, 0], ["Y", "1b", 0.5, 0.5, 0.4581], ["S", "1a", 0, 0, 0.5713], ["S", "1b", 0.5, 0.5, 0.8659], ["F", "2c", 0.5, 0, 0.2359]], "relaxed_in": "r²SCAN", "starting_structure": "a calculated one from the Open Quantum Materials Database"}, "values": {"net_doping_per_cm3": [1e+18, 1e+19, 1e+20, 1e+21], "seebeck_coefficient_microvolt_per_K": {"300 K": [599, 402, 221, 88], "600 K": [716, 518, 324, 152], "900 K": [776, 578, 382, 196]}, "seebeck_coefficient_with_scattering_by_density_of_states_microvolt_per_K": {"300 K": [492, 298, 136, 51], "600 K": [628, 431, 242, 98], "900 K": [701, 503, 309, 140]}, "seebeck_coefficient_by_axis_microvolt_per_K": {"a": {"300 K": [592, 397, 219, 95], "600 K": [723, 526, 332, 162], "900 K": [788, 590, 393, 208]}, "c": {"300 K": [618, 420, 226, 65], "600 K": [693, 495, 298, 112], "900 K": [730, 532, 334, 139]}}, "conductivity_over_relaxation_time_1e18_per_ohm_m_s": {"300 K": [0.021, 0.21, 2.0, 17], "600 K": [0.018, 0.18, 1.8, 17], "900 K": [0.017, 0.17, 1.7, 16]}, "conductivity_over_relaxation_time_by_axis_1e18_per_ohm_m_s": {"a": {"300 K": [0.024, 0.24, 2.2, 20], "600 K": [0.021, 0.21, 2.1, 20], "900 K": [0.02, 0.2, 2.0, 20]}, "c": {"300 K": [0.015, 0.15, 1.5, 12], "600 K": [0.013, 0.13, 1.3, 10], "900 K": [0.01, 0.1, 0.99, 8.3]}}, "undoped_seebeck_coefficient_microvolt_per_K": {"900 K": -549}, "undoped_seebeck_coefficient_with_scattering_by_density_of_states_microvolt_per_K": {"900 K": -972}, "undoped_seebeck_coefficient_by_axis_microvolt_per_K": {"a": {"900 K": -581}, "c": {"900 K": -377}}, "undoped_conductivity_over_relaxation_time_1e18_per_ohm_m_s": {"900 K": 0.00017}, "undoped_conductivity_over_relaxation_time_by_axis_1e18_per_ohm_m_s": {"a": {"900 K": 0.00021}, "c": {"900 K": 7.8e-05}}, "undoped_carriers_of_each_sign_per_cm3": {"900 K": 2300000000000000.0}, "fermi_level_below_the_valence_band_top_eV": {"300 K": [-0.11, -0.05, 0.02, 0.14], "600 K": [-0.28, -0.17, -0.04, 0.12], "900 K": [-0.49, -0.31, -0.13, 0.08]}, "conductivity_mass_in_electron_masses": {"300 K": [1.3, 1.4, 1.4, 1.6], "600 K": [1.5, 1.6, 1.6, 1.7], "900 K": [1.7, 1.7, 1.7, 1.8]}, "seebeck_mass_in_electron_masses": {"300 K": [2.3, 2.3, 2.5, 3.1], "600 K": [2.8, 2.8, 2.9, 3.1], "900 K": [3.0, 3.0, 3.0, 3.1]}, "highest_power_factor_over_relaxation_time_1e10_W_per_m_K2_s": {"300 K": 13, "600 K": 39, "900 K": 62}, "doping_at_that_power_factor_per_cm3": {"300 K": 1e+21, "600 K": 1e+21, "900 K": 1e+21}, "seebeck_coefficient_at_that_power_factor_microvolt_per_K": {"300 K": 88, "600 K": 152, "900 K": 196}, "with_a_coefficient_of_at_least_100_microvolt_per_K": {"highest_power_factor_over_relaxation_time_1e10_W_per_m_K2_s": {"300 K": 13}, "doping_at_that_power_factor_per_cm3": {"300 K": 7e+20}, "seebeck_coefficient_at_that_power_factor_microvolt_per_K": {"300 K": 101}}, "gap_of_these_bands_eV": 1.73}, "ground_state": {"method": "r²SCAN", "program": "dft", "energy_above_hull_meV_per_atom": 32, "magnetic_order": "none"}, "notes_on_the_results": {"notes": ["The bands have a gap of 1.73 eV, against a gap of 1.78 eV without spin–orbit coupling. r²SCAN puts empty f bands too low and filled ones too high, so these results would be unreliable if the narrow f bands of La lay near a band edge, which this calculation doesn't tell.", "Within 0.3 eV of their top, the valence bands have maxima at Γ (one valley), at Γ (one valley, 0.02 eV lower), at Z (one valley, in one spin–orbit branch, 0.14 eV lower) and at Γ (one valley, 0.16 eV lower). Valleys with a barrier of under 15 meV between them count as one. Where the coupling parts the spins, a valley that is named for a point may lie beside it.", "The undoped values hang on the gap, and the coefficient above all on the assumption that electrons and holes have the same relaxation time. At 900 K they hold only for a perfect crystal, since a real one's defects can outnumber so few carriers. At 900 K the coefficient can be tens of μV/K off, since the sums count no state over 18 kT from the Fermi level. At 300 and 600 K the gap is too wide for the sums to give them.", "The highest power factor is sought among the dopings of 10¹⁷ to 10²¹ per cm³ that give the coefficient the carriers' own sign, and leave the Fermi level within 0.5 eV of the gap. At 300, 600 and 900 K it is still rising at one of those limits. At 300 K its coefficient is under 100 μV/K in size, so the carriers' own conduction of heat would leave a poor thermoelectric."]}, "run_times": {"this_property": ["r²SCAN+SOC single point with band energies, 2 runs (6 atoms, 96 k-points): 8 s (bands at 50 k-points) and 13 s (bands at 86 k-points) on 16 vCPUs (Intel Xeon).", "r²SCAN+SOC single point with band energies (6 atoms, 96 k-points, bands at 43 k-points): 30 s on 4 vCPUs (Intel Xeon).", "BoltzTraP2, band interpolation and Boltzmann transport (6 atoms, 10 bands, 155 irreducible k-points): 7 s on 4 vCPUs (AMD EPYC).", "BoltzTraP2, band interpolation and search for valleys (6 atoms, 10 bands, 155 irreducible k-points): 4 s on 4 vCPUs (AMD EPYC).", "Together these used 8.3 vCPU-minutes."]}}